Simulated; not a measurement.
{"formula": "La4RuSeS2", "space_group": "P2/m", "property": "plasma frequency and Fermi velocity", "method": {"name": "r²SCAN+rVV10", "program": "The DFT code and BoltzTraP2 26.3.1", "known_error": "In our tests on 28 metals, its plasma frequencies missed the measured ones by 13% in the median and were mostly too high, most of all in the magnets Fe and FeSn, at 1.7 and 2.6 times the measured."}, "notes": ["BoltzTraP2 interpolated the bands from 708 irreducible k-points. The sums over the Fermi surface are at 300 K, without spin–orbit coupling. The plasma frequency is Drude's, unscreened. All electrons are taken to have one mean free path λ, which isn't calculated. Correlations that make electrons heavier are left out."], "structure": {"cell": {"a": 7.292, "b": 4.161, "c": 7.403, "beta": 107.63}, "sites": [["La", "2m", 0.2391, 0, 0.775], ["La", "2n", 0.2482, 0.5, 0.2405], ["Ru", "1a", 0, 0, 0], ["Se", "1f", 0, 0.5, 0.5], ["S", "1e", 0.5, 0.5, 0], ["S", "1g", 0.5, 0, 0.5]], "relaxed_in": "r²SCAN+rVV10", "starting_structure": "a calculated one from the Alexandria database"}, "values": {"plasma_frequency_eV": 2.67, "rms_fermi_velocity_1e5_m_per_s": 3.21, "resistivity_times_mean_free_path_1e-16_ohm_m2": 24.4, "lowest_plasma_frequency_eV": 2.16, "highest_plasma_frequency_eV": 3.12, "resistivity_times_mean_free_path_along_best_axis_1e-16_ohm_m2": 18.2, "resistivity_times_mean_free_path_along_worst_axis_1e-16_ohm_m2": 33.1}, "ground_state": {"method": "r²SCAN+rVV10", "program": "dft", "energy_above_hull_meV_per_atom": 67, "magnetic_order": "none"}, "notes_on_the_results": {"notes": ["The plasma frequency is 3.12 eV along b, 2.63 at 16° from [101] and 2.16 at 15° from [10−1], with a root mean square of 2.67. On their own k-mesh, these sums have 0.70 states per eV and atom at the Fermi level.", "The resistivity times λ is 18.2 × 10⁻¹⁶ Ω m² along b, 26.5 at 5° from the normal to the bc plane and 33.1 at 5° from c, with a harmonic mean of 24.4."]}, "run_times": {"this_property": ["r²SCAN+rVV10 single point with band energies, 5 runs (8 atoms, 240 k-points): from 11 s (bands at 100 k-points) to 21 s (bands at 320 k-points) on 16 vCPUs (AMD EPYC), summing to 84 s.", "BoltzTraP2, band interpolation and Boltzmann transport, 3 runs (8 atoms, 4 bands): from 3 s (275 irreducible k-points) to 5 s (708 irreducible k-points) on 4 vCPUs (Intel Xeon), summing to 12 s.", "Together these used 23 vCPU-minutes."]}}